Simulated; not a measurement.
{"step": "Ge• + H₂ → Ge–H + H", "site": "a dangling bond on Ge, backed by two Si and one Ge", "place": "1.4 Å into the Si₀.₇₅Ge₀.₂₅ from interface 1, relaxed Si₀.₇₅Ge₀.₂₅(001) under SiO₂", "stack": "SiO₂ on relaxed Si₀.₇₅Ge₀.₂₅(001)", "series": ["a molecule that passivates one dangling bond and frees an H atom (at H107, a dangling bond on Ge, backed by two Si and one Ge) in a stack of SiO₂ on relaxed Si₀.₇₅Ge₀.₂₅(001), by the molecule", "the step X• + H₂ → X–H + H (X is the site's own atom), at the dangling bonds in a stack of SiO₂ on relaxed Si₀.₇₅Ge₀.₂₅(001)", "X• + H₂ → X–H + H (X is the site's own atom), at the dangling bond that H107 leaves in a stack of SiO₂ on relaxed Si₀.₇₅Ge₀.₂₅(001), and in stacks of the same bonding, by the channel's share of Ge"], "model": "The clean cell has 212 atoms and is 11.0 × 11.0 Å in the plane. It repeats 18 Å of Si₀.₇₅Ge₀.₂₅ and 12 Å of amorphous SiO₂, with no vacuum. In the plane the Si₀.₇₅Ge₀.₂₅ has r²SCAN's lattice constant (a = 5.495 Å). The alloy is ordered, but its atoms that bond to the film's anions are all Si, and those that bear H are Ge. Its band edges are those of a 16-atom cell of another order, which in r²SCAN lay within 0.06 eV (about 10% of the gap) of the mean of six random 64-atom ones. The film is one small, fully bonded network of about 2.3 g/cm³, which stands in for the glass. The channel's atoms with one, two and three bonds to O number 5, 2 and 1 at interface 1, and 4, 3 and 2 at interface 2. The cell has the bonds of a model of SiO₂ on relaxed Si₀.₅Ge₀.₅(001). That is one of 48 networks that were annealed by switching bonds under a model of springs, with four H atoms on chosen sorts of site. The learned potential PET-MAD relaxed the lowest, and r²SCAN chose among eight for a low energy, a clean gap, a small field in the channel and a usual density. The cell was aged until 47 anneals and pushes with PET-MAD proposed nothing that r²SCAN put 0.01 eV lower. r²SCAN then relaxed its atoms and its period. A real interface has many local structures, and this is only one. The alloy's order has two planes of pure Si and two of half Ge in turn, which a trend with depth will follow.", "method": "Plane-wave PAW DFT in our DFT code, with waves that fade out about a cutoff of 510 eV and end at 561, the one k-point (¼, ¼, ¼) and 0.01 eV of Gaussian smearing. A model of springs sketched routes for this step, with its possible partners and the sides from which they meet. A learned potential followed those, and proposed 2 routes. The meta-GGA r²SCAN took a single point at each one's top, and relaxed the ends of each, with all atoms free in a fixed lattice. It ran a climbing-image nudged elastic band of five inner images on 2 of them, and the one with about the lowest top is given, with a preference for the named bonds and for low ends. The screened hybrid HSE06 then relaxed that route's ends and band again. The values in the double range-separated hybrid HISS and the long-range corrected hybrid LC-ωPBE are single points on HSE06's structures. The values in r²SCAN+rVV10 and the GGA RPBE are single points on r²SCAN's structures. The periodic images of each stage's fitted dipole are removed by this study's own model of layered dielectrics. Every functional's start, top and end were solved with a search for lower electronic states. This is one step at one site of one model, and another mechanism can be lower. The energies have no vibrations, tunnelling or temperature.", "known_errors": "Against 10 measured activation energies of H₂'s reaction with dangling bonds and of the H's loss, with zero-point terms, HSE06 was 0.35 eV off on average (16% of their size). That missed our marks, but beat predicting no change between like cases. The others' mean misses were: HISS 0.36 eV (17%), r²SCAN 0.39 eV (18%). At the Si and Ge of a channel, its barriers counted from H₂ in the gas were on average 0.33 eV too low (21%), and its energies to free an H atom 0.48 eV too high (18%). Some of the measured barriers count from H₂ dissolved in the oxide, which could move that first error by 0.1 eV (6%) either way. Those are all in Si, SiGe, SiC or SiO₂, and no other material's, passivant's or step's energy was checked. In 162 cases drawn at random, a wider search from another seed found a top over 0.1 eV lower in r²SCAN for 11, by up to 1.05 eV (65% of its barrier). In 124 cases, VASP's r²SCAN barrier on the same structures differed by 0.01 eV on average (0.9%). A site alone was relaxed once from the clean stack's structure, with no search for lower forms. ", "notes": ["In HSE06 and r²SCAN the H that is given off ends bonded to Si92, and not as a free atom.", "In HSE06 the program warned that an end may lie above its minimum, which would make the barrier from it too low.", "In r²SCAN another route's start, with the reactants placed otherwise, lies 0.08 eV under this one's, so the barrier from there is that much higher."], "conventions": "The reaction energy is the end's less the start's. Each is this route's own local minimum, with the reactants or the products side by side, and their lowest form can lie well under it. Atoms keep their numbers in the clean stack, but for added ones and the site's own H, which follow those, and z runs across the layers. Each near atom is given in one periodic image, so a bond may cross the cell's edge. An IAO charge is an atom's charge in our DFT code's intrinsic atomic orbitals.", "bonds_in_HSE06": {"broken": ["Si83–Si92", "H213–H214"], "formed": ["Si92–H214", "Ge100–H213"]}, "barrier_eV": {"HSE06": 1.32, "HISS": 1.32, "LC-ωPBE": 1.24, "r²SCAN": 1.27, "r²SCAN+rVV10": 1.25, "RPBE": 1.38}, "reverse_barrier_eV": {"HSE06": 0.91, "HISS": 0.92, "LC-ωPBE": 0.89, "r²SCAN": 0.89, "r²SCAN+rVV10": 0.87, "RPBE": 0.94}, "reaction_energy_eV": {"HSE06": 0.41, "HISS": 0.4, "LC-ωPBE": 0.35, "r²SCAN": 0.39, "r²SCAN+rVV10": 0.39, "RPBE": 0.43}, "eV over the neutral dangling bond alone and H₂ in the gas": {"start": {"HSE06": 0.32, "HISS": 0.25, "LC-ωPBE": 0.31, "r²SCAN": 0.26, "r²SCAN+rVV10": 0.17, "RPBE": 0.65}, "top": {"HSE06": 1.64, "HISS": 1.58, "LC-ωPBE": 1.55, "r²SCAN": 1.54, "r²SCAN+rVV10": 1.42, "RPBE": 2.03}, "end": {"HSE06": 0.73, "HISS": 0.66, "LC-ωPBE": 0.65, "r²SCAN": 0.65, "r²SCAN+rVV10": 0.56, "RPBE": 1.08}}, "eV over the neutral passivated site alone and a free H atom": {"start": {"HSE06": -1.18, "HISS": -1.14, "LC-ωPBE": -1.0, "r²SCAN": -1.33, "r²SCAN+rVV10": -1.39, "RPBE": -1.16}, "top": {"HSE06": 0.14, "HISS": 0.18, "LC-ωPBE": 0.24, "r²SCAN": -0.05, "r²SCAN+rVV10": -0.13, "RPBE": 0.22}, "end": {"HSE06": -0.77, "HISS": -0.74, "LC-ωPBE": -0.65, "r²SCAN": -0.94, "r²SCAN+rVV10": -1.0, "RPBE": -0.72}}, "reaction_energy_between_the_separated_parts_eV": {"HSE06": 1.5, "HISS": 1.39, "LC-ωPBE": 1.31, "r²SCAN": 1.59, "r²SCAN+rVV10": 1.56, "RPBE": 1.81}, "agreement_of_the_functionals": {"spread_of_the_barrier": "0.14 eV, or 11% of HSE06's barrier", "all_give_the_reaction_energy_one_sign": true}, "paths": {"HSE06": {"distance_along_it_angstrom": [0.0, 1.5, 2.89, 3.38, 4.67, 5.57, 6.3], "uncorrected_energy_eV": [0.0, 0.08, -0.04, 0.02, 1.32, 0.85, 0.41], "lengths_angstrom": {"Si83–Si92": [2.35, 2.34, 2.34, 2.34, 2.34, 2.49, 2.95], "Si92–H214": [3.86, 3.33, 3.21, 3.27, 2.77, 1.88, 1.52], "Ge100–H213": [2.66, 2.47, 2.64, 2.44, 1.56, 1.52, 1.52], "H213–H214": [0.74, 0.75, 0.74, 0.75, 1.48, 2.27, 2.88]}}, "r²SCAN": {"distance_along_it_angstrom": [0.0, 1.1, 2.15, 2.94, 3.7, 4.58, 5.32], "uncorrected_energy_eV": [0.0, 0.07, 0.06, 0.19, 1.27, 0.87, 0.39], "lengths_angstrom": {"Si83–Si92": [2.35, 2.35, 2.34, 2.34, 2.34, 2.47, 2.92], "Si92–H214": [3.91, 3.43, 3.27, 3.03, 2.83, 1.95, 1.52], "Ge100–H213": [2.67, 2.47, 2.48, 2.21, 1.56, 1.52, 1.52], "H213–H214": [0.74, 0.75, 0.74, 0.75, 1.52, 2.23, 2.87]}}}, "hydrogen's_vibrations_in_r²SCAN": {"moving_atoms_with_all_others_held": ["H213", "H214"], "harmonic_modes_per_cm": {"start": [249, 274, 424, 461, 512, 4374], "top": ["694i", 290, 391, 500, 669, 1918], "end": [586, 607, 694, 705, 1950, 2170], "H₂ in the gas": [4437]}, "zero_point_energy_to_add_eV": {"barrier": {"H": -0.157, "D": -0.111}, "top_over_H₂_in_the_gas": {"H": -0.04, "D": -0.03}, "reverse_barrier": {"H": -0.183, "D": -0.129}, "reaction_energy": {"H": 0.026, "D": 0.018}}}, "rates": {"about": "Estimates as (kT/h) exp(−barrier/kT), with any zero-point term above, and with no entropy or tunnelling. They are for atoms that already lie as at that end, so the supply of a reactant isn't in them. A barrier under 0.15 eV has none, nor has a path with no top between its ends, or an end that is held or that lies over a dip. The isotope ratio is from the harmonic partition functions of the modes above. An error of 0.1 eV is a factor of 18 at 125 °C, and of 6 at 400 °C.", "forward at 125 °C": {"log10_per_second": {"HSE06": -1.8, "HISS": -1.8, "LC-ωPBE": -0.8, "r²SCAN": -1.2, "r²SCAN+rVV10": -0.9, "RPBE": -2.6}, "spread_in_decades": 1.8, "rate_over_that_with_D_for_every_moving_H": 5.0}, "forward at 400 °C": {"log10_per_second": {"HSE06": 4.4, "HISS": 4.4, "LC-ωPBE": 5.0, "r²SCAN": 4.8, "r²SCAN+rVV10": 5.0, "RPBE": 4.0}, "spread_in_decades": 1.0, "rate_over_that_with_D_for_every_moving_H": 2.9}, "reverse at 125 °C": {"log10_per_second": {"HSE06": 3.7, "HISS": 3.6, "LC-ωPBE": 4.0, "r²SCAN": 4.0, "r²SCAN+rVV10": 4.2, "RPBE": 3.3}, "spread_in_decades": 0.9, "rate_over_that_with_D_for_every_moving_H": 3.9}, "reverse at 400 °C": {"log10_per_second": {"HSE06": 7.7, "HISS": 7.6, "LC-ωPBE": 7.9, "r²SCAN": 7.9, "r²SCAN+rVV10": 8.0, "RPBE": 7.5}, "spread_in_decades": 0.5, "rate_over_that_with_D_for_every_moving_H": 2.2}}, "electrons_in_HSE06": {"gap of Si₀.₇₅Ge₀.₂₅, eV": 1.01, "start": {"iao_charges": {"H213": -0.02, "H214": 0.02, "Ge100": -0.05}, "hirshfeld_spins": {"Ge100": 0.5}, "localised orbitals over the valence edge of Si₀.₇₅Ge₀.₂₅": [{"eV": -0.11, "spin": "up", "filling": 1.0, "largest_shares": {"Ge100": 0.36, "Ge93": 0.06, "Si92": 0.06}}, {"eV": 1.19, "spin": "down", "filling": 0.0, "largest_shares": {"Ge100": 0.28, "Si92": 0.06, "Ge93": 0.05}}]}, "top": {"iao_charges": {"H213": -0.02, "H214": -0.02, "Ge100": 0.02}, "hirshfeld_spins": {"H214": 0.58, "Ge100": 0.11}}, "end": {"iao_charges": {"H213": -0.03, "H214": -0.09, "Ge100": 0.0}, "hirshfeld_spins": {"Si83": 0.4, "Si92": 0.08}}}, "ends_in_HSE06": {"start": [{"atom": "H213", "bonds_angstrom": {"H214": 0.744}}, {"atom": "H214", "bonds_angstrom": {"H213": 0.744}}, {"atom": "Ge100", "bonds_angstrom": {"Si92": 2.354, "Si97": 2.416, "Ge93": 2.423}, "bond_angles_degrees": [101.5, 109.1, 120.8]}], "end": [{"atom": "H213", "bonds_angstrom": {"Ge100": 1.523}}, {"atom": "H214", "bonds_angstrom": {"Si92": 1.518}}, {"atom": "Ge100", "bonds_angstrom": {"H213": 1.523, "Si92": 2.345, "Si97": 2.396, "Ge93": 2.415}, "bond_angles_degrees": [100.3, 101.2, 109.3, 110.8, 111.8, 121.3]}]}, "near_atoms_in_HSE06_angstrom": {"start": {"H214": [-1.41, 1.12, 1.29], "H213": [-0.78, 1.38, 0.99], "Ge100": [0.07, 2.13, -1.42], "O201": [2.61, 0.33, 0.11], "O182": [-2.68, -0.54, 0.53], "Si92": [-1.05, 0.35, -2.48], "O156": [1.32, 1.54, 2.11], "O185": [0.13, -0.66, 2.85], "O189": [-0.43, -2.99, 0.12], "Si99": [-2.85, -0.38, -1.12], "Si123": [2.76, 1.0, 1.58], "Si103": [3.19, -0.81, -0.93], "Si124": [0.52, 0.82, 3.34], "Ge95": [1.77, -2.25, -2.28], "Si84": [0.38, -1.01, -3.75], "Si98": [0.49, -3.82, -0.99], "Si113": [-3.37, -1.52, 1.61], "O195": [-1.89, 3.67, 0.4], "O203": [-0.79, 1.6, 3.84], "Si97": [-1.68, 3.78, -1.26], "Ge93": [2.02, 3.15, -2.44], "O190": [-2.96, -1.17, 3.12], "O183": [0.63, 4.38, 0.55], "Si117": [-0.79, 4.42, 1.33], "Si83": [-2.31, 1.72, -3.92], "O165": [-0.53, 3.94, 2.83], "Si132": [-1.23, 3.15, 4.04], "Si82": [0.55, 4.54, -3.78]}, "top, those over 0.1 Å from the start": {"H214": [0.0, 0.0, 0.0], "H213": [0.2, 1.46, 0.0]}, "end, those over 0.1 Å from the start": {"H214": [-0.08, -0.72, -0.96], "H213": [0.31, 1.92, 0.11], "O182": [-2.69, -0.42, 0.57], "Si92": [-0.76, 0.08, -2.05], "O183": [0.59, 4.5, 0.57]}}, "other_routes_in_r²SCAN": ["Its top lies 0.06 eV over the given one's."], "run_times": ["r²SCAN relaxation in our DFT code (212 atoms): 55 s on 16 vCPUs (AMD EPYC).", "r²SCAN single point with a search for lower states in our DFT code, 5 runs (211 to 213 atoms): 92 to 296 s each on 16 vCPUs (AMD EPYC, Intel Xeon).", "sketches of the reaction's routes from a model of springs, 2 runs: 3 to 4 s each on 2 vCPUs (AMD EPYC).", "searches for saddles and their ends with a learned potential, and not DFT, 2 runs (213 atoms): 26 to 29 s each on one shared H100.", "r²SCAN single point in our DFT code, 6 runs (213 atoms): 52 to 127 s each on 16 vCPUs (AMD EPYC, Intel Xeon).", "r²SCAN relaxation of a reaction's end in our DFT code, 16 runs (211 to 213 atoms): 89 to 414 s each on 16 vCPUs (AMD EPYC, Intel Xeon).", "r²SCAN elastic band in our DFT code, 6 runs (213 atoms): 1,251 to 1,913 s each on 16 vCPUs (AMD EPYC, Intel Xeon).", "HSE06 relaxation in our DFT code (212 atoms): 258 s on 16 vCPUs (AMD EPYC).", "HSE06 single point with a search for lower states in our DFT code (212 atoms): 30 s on one H200.", "HSE06 relaxation of a reaction's end in our DFT code, 2 runs (213 atoms): 19 to 20 s each on one H200.", "HSE06 elastic band in our DFT code (213 atoms): 4,172 s on 32 vCPUs (AMD EPYC).", "HSE06 single point with a search for lower states in our DFT code, 3 runs (213 atoms): 438 to 792 s each on 32 vCPUs (AMD EPYC, Intel Xeon).", "HSE06 relaxation of a reaction's end in our DFT code (211 atoms): 1,102 s on 16 vCPUs (Intel Xeon).", "HSE06 single point with a search for lower states in our DFT code (211 atoms): 30 s on one H100.", "HISS single point with a search for lower states in our DFT code, 4 runs (211 to 213 atoms): 477 to 2,045 s each on 32 vCPUs (AMD EPYC, AMD EPYC 9755, Intel Xeon).", "HISS single point with a search for lower states in our DFT code (212 atoms): 56 s on one H200.", "RPBE single point with a search for lower states in our DFT code, 5 runs (211 to 213 atoms): 79 to 222 s each on 16 vCPUs (AMD EPYC, Intel Xeon).", "r²SCAN+rVV10 single point with a search for lower states in our DFT code, 5 runs (211 to 213 atoms): 122 to 399 s each on 16 vCPUs (AMD EPYC, Intel Xeon).", "LC-ωPBE single point with a search for lower states in our DFT code, 4 runs (211 to 213 atoms): 1,444 to 7,662 s each on 32 vCPUs (AMD EPYC 9755, Intel Xeon).", "LC-ωPBE single point with a search for lower states in our DFT code (212 atoms): 63 s on one H100.", "r²SCAN displacements of hydrogen in our DFT code, 3 runs (213 atoms): 475 to 620 s each on 16 vCPUs (AMD EPYC, Intel Xeon).", "search of the reaction's routes with the learned potential PET-MAD (213 atoms): 483 s on 16 vCPUs (AMD EPYC)."]}